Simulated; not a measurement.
{"material": "amorphous SiO₂/largely crystalline HfO₂ with an oxide layer of Ga", "family": "dipole layers between amorphous silica and largely crystalline hafnia", "design": {"dopant": "Ga", "codopant": null, "share": 50}, "added_cations_1e14_per_cm2": {"Ga": 7.26}, "method": "Learned potentials made this structure. NEP89 quenched the two films, and PET-MAD relaxed them, and then, with every mass set to 25 u, melted the middle of the stack at 5000 K, held it at 3200 K for 4.5 ps, cooled it to 1400 K in 9 ps and then to 100 K, and relaxed it. r²SCAN in our DFT code at 500 eV (PAW, Γ point, dipole correction) then relaxed it for up to 12 steps, towards 0.12 eV/Å. Atoms tagged 0 stayed where the potentials put them, and those tagged 2 moved as one body. The undoped stacks' and crystalline oxides' values were calculated beforehand in our DFT code, with the same PAW files. A threshold shift is the vacuum step of a blank, which is the same stack with a layer of HfO₂, less this stack's.", "check_against_measurements": {"summary": "This method missed its check against measured shifts twice. At first, against the stack with no layer, only three of La, Al, Y, Mg and Sc had the right sign, where four were asked. The blank was brought in after that, and Ti, Ta, Sr and three lanthanides were tried, the last with Y standing in for them in the melt. Differences between layers were then 0.32 V off (root mean square), where 0.25 was allowed and predicting no change gives 0.44. Against the blank, ten of the 11 shifts were too negative, and two of the three measured as positive weren't reproduced. The most negative shift was about twice the largest reported for it, and for the four new elements with negative measured shifts, differences were no better than predicting none. So the check supports a large change's direction, and not its size. Most measured doses are unknown, and two values are inferred from abstracts. The other elements, and the gap, thickness and energy, are unchecked.", "properties": {"threshold shift": {"bar": "missed, with differences between layers 0.32 V off, where 0.25 was allowed and predicting no change gives 0.44, and two of three measured positive shifts not reproduced", "least_change_taken_as_resolved": "0.75 V"}}}, "limits": "There is no silicon channel, gate metal or fixed charge, and the layer was put at the interface by hand. The potentials have no explicit long-range electrostatics. PET-MAD's energies favour large dipoles more than r²SCAN's do, so it probably exaggerates differences between layers. The slab's free faces can set its gap. The melt's height is fixed by an assumed volume for each oxide, which the added thickness mostly repeats.", "zero_of_the_shifts": "The blank only adds HfO₂ to HfO₂, which should shift nothing, yet its vacuum step lies 0.26 ± 0.05 V from that of the stack with no layer, for an unknown cause. So the zero of these shifts is unsure by about that much, and those from the blank were mostly more negative than the measured ones.", "cells": 128, "threshold_shift_V": {"mean": 0.137, "standard_error": 0.067}, "added_thickness_angstrom": {"mean": 2.053, "standard_error": 0.022}, "slab_gap_r2SCAN_plus_HSE06_opening_eV": {"mean": 4.835, "standard_error": 0.056}, "energy_per_cation_from_crystalline_oxide_eV": {"mean": 0.316, "standard_error": 0.032}, "single_cells_shifts_V": [0.44, 1.21, 0.79, -0.43, -0.64, 0.37, 0.85, -0.41, -0.39, 0.05, 0.87, 0.73, -0.75, -0.83, -1.13, 1.11, -0.77, -0.08, 0.51, 0.24, -0.6, -0.2, -0.35, -0.46, 0.4, 0.84, -0.51, -0.3, -0.39, -1.6, 1.01, -0.34, 0.26, -0.39, 2.0, -1.31, -0.29, 1.07, 0.19, 0.16, 1.45, 0.63, 1.28, 0.33, 0.33, 1.11, 0.2, 1.85, 0.68, 0.51, 0.48, 0.58, 0.35, -0.11, 1.15, 0.09, -0.08, -0.01, 0.84, -0.01, -0.42, -0.26, -0.85, 0.07, -0.07, -0.08, -0.24, -0.0, -0.3, 0.4, -0.76, 1.93, 1.47, -0.33, -0.35, 0.04, 0.04, -0.46, -0.12, -0.51, -0.13, 0.37, 0.84, 0.35, 0.66, -1.03, -0.31, 0.01, -0.73, 1.9, -1.79, 0.11, 1.33, 1.04, 0.56, -0.19, -1.28, 0.16, 0.12, -0.83, -1.26, -0.1, 0.92, -0.36, 1.52, 0.55, -0.8, -0.45, 1.05, -1.03, 0.32, 0.97, 0.41, 0.02, 0.67, 0.71, -0.42, 0.48, 0.17, -0.04, 0.08, -1.24, 1.31, 0.44, -0.63, 0.17, 0.57, 0.58], "report": "Means over 128 cells, each ± its standard error. Learned potentials melted, quenched and relaxed them, and r²SCAN relaxed their middles further.\nThreshold shift from the blank: +0.14 ± 0.07 V. Single cells scatter by 0.76 V, with quartiles of −0.37, +0.09 and +0.59 V.\nThat is a dipole of +0.05 ± 0.02 D for each added cation, counted positive where the hafnia's side is positive.\nFrom the stack with no layer, the shift would be +0.40 ± 0.07 V. The check against measurements didn't settle which zero is better.\nFormal ionic charges on the same atoms, with no electronic screening, would give −0.21 ± 0.28 V from the blank.\nIn 4 of the cells, HSE06 at fixed atoms moves the shift by −0.01 ± 0.03 V. That isn't included.\nNo measured shift was compared for Ga.\nGa: effective coordination number 4.0, with Ga–O bonds of 1.86 Å. Of its oxygens, 36% also bind Si and 64% Hf. Its depths have a standard deviation of 1.8 Å.\nAgainst the stack with no layer, Si–O–Si bridges change by −1.8 ± 0.2 a cell, and oxygens on just one Si by +3.8 ± 0.4. Against the blank, whose HfO₂ itself opens about two bridges, they change by +0.2 ± 0.2 and −0.3 ± 0.4.\nThickness added to the stack with no layer: +2.05 ± 0.02 Å. The melt was held 2.03 Å taller, by an assumed 28.0 Å³ for each added cation with its oxygen, so this thickness mostly repeats an input.\nGap of the whole slab: 4.83 ± 0.06 eV, against 5.09 in the blank. It is r²SCAN's mean of 3.73 eV, plus the 1.10 eV that HSE06 adds in 4 of the cells.\nIn r²SCAN the highest filled state lies 95% on O, with 26% in the two unmelted outer layers. In r²SCAN the lowest empty state lies 52% on O, 23% on Hf, 22% on Ga, with 23% in the two unmelted outer layers. A state's shares are as our DFT code divides it among the atoms, and another division would give other shares.\nEnergy to take in a cation from Ga₂O₃ (space group 12, relaxed in r²SCAN in VASP): +0.32 ± 0.03 eV. It includes what the fast quench leaves in the glass.\nr²SCAN's root mean square force on the melted atoms was 0.16 eV/Å before it relaxed them. The largest force left in a cell has a median of 0.10 eV/Å, and is at most 1.09.", "run_times": ["melt and quench of 2 cells with the learned potential PET-MAD, 64 runs (164 atoms): 2,658 to 6,344 s each on 4 vCPUs (AMD EPYC, Intel Xeon).", "r²SCAN relaxation in our DFT code, 128 runs (164 atoms): 89 to 1,094 s each on 16 vCPUs (AMD EPYC, Intel Xeon).", "HSE06 single point in our DFT code, 4 runs (164 atoms): 358 to 728 s each on 16 vCPUs (AMD EPYC, Intel Xeon)."]}